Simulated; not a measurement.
{"formula": "VCoNiZn", "space_group": "F-43m", "property": "magnetocrystalline anisotropy and orbital moments", "method": {"name": "r²SCAN with spin–orbit coupling, by second variation with a local stand-in for r²SCAN's exchange–correlation kernel in the spins' response", "program": "dft", "known_error": "We haven't tested its orbital moments against measurements."}, "notes": ["Orbital moments are means over a site's atoms, within atomic spheres, in second variation, and positive where parallel to the atom's spin.", "The finest k-mesh has 729 points, with 39 empty bands and a smearing of 0.1 eV.", "The remaining notes are on the crystal's structure and ground state.", "r²SCAN puts the magnetic metals Cr, Fe and Co too low in energy beside many of their compounds, so one that has been made can seem unstable, most of all where that element is among its competing phases.", "r²SCAN can give a metal moments that are too large, or that the real one lacks, and can choose the wrong order."], "structure": {"cell": {"a": 5.72}, "sites": [["V", "4a", 0, 0, 0], ["Co", "4c", 0.25, 0.25, 0.25], ["Ni", "4d", 0.75, 0.75, 0.75], ["Zn", "4b", 0.5, 0.5, 0.5]], "relaxed_in": "r²SCAN", "starting_structure": "a calculated one from the Alexandria database"}, "values": {"anisotropy_constant_MJ_per_m3": null, "spin_magnetisation_T": 0.5, "orbital_moments_μB": {"spins along a": {"V": 0.01, "Co": 0.034, "Ni": 0.019}}}, "ground_state": {"method": "r²SCAN", "program": "dft", "energy_above_hull_meV_per_atom": 25, "magnetic_order": "ferromagnetic"}, "notes_on_the_results": {"notes": ["Spin–orbit coupling is added to the collinear state by second variation. In r²SCAN the spin moments within atomic spheres are V 0.29, Co 1.32, Ni 0.52 μB.", "The crystal and its order are cubic, so to second order in the coupling no direction is favoured. The fourth-order constant that is left isn't calculated. In a metal it is usually some hundredths of a MJ/m³, but can be much more where an atom has a large orbital moment."]}, "run_times": {"this_property": ["r²SCAN single point with force-theorem magnetic anisotropy (4 atoms, 9×9×9 k-mesh, spin-polarised): 39 s on 4 vCPUs (Intel Xeon)."]}}